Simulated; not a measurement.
{"series": "Adatoms on Pt(111) under 3% of biaxial compression", "what_changes": "the adatom", "about": "These values are gathered from the members' own records, and the series may have further members that aren't given here. A pair of members is compared in the methods that have both. The methods disagree on it if two put it in opposite orders, each by more than any stated margin, and it's otherwise too close to tell if one is within that margin. Signs are counted likewise. A percentage is null where the mean size is within the margin. Agreement between methods doesn't show that they're right.", "quantities": [{"quantity": "barrier for hopping, in the easiest direction, in eV", "methods_and_checks": ["Plane-wave PAW in the DFT code. Sites and paths were searched on a learned potential that was corrected to each member's first method, and were converged in every semilocal one, while any hybrid's values are single points. A barrier for hopping is the highest saddle on the lowest route that was found from the adatom's lowest site to a copy of it, less that site's energy. On flat faces, mostly of metals, r²SCAN+rVV10's barriers have a median error of 26% against 87 measurements, which misses our mark of 20%. No strained, capped, alloyed or partly covered metal was among them."], "members": [{"member": "Al", "note": "Its own record lists a doubt.", "PBEsol": 0.199, "RPBE": 0.194}, {"member": "Ti", "note": "Its own record lists a doubt.", "r²SCAN+rVV10": 0.162, "PBEsol": 0.196, "RPBE": 0.166}, {"member": "Mn", "note": "Its own record lists a doubt.", "r²SCAN+rVV10": 0.13, "PBEsol": 0.134, "RPBE": 0.124}, {"member": "Co", "note": "Its own record lists a doubt.", "r²SCAN+rVV10": 0.176, "PBEsol": 0.206, "RPBE": 0.163}, {"member": "Ni", "note": "Its own record lists a doubt.", "r²SCAN+rVV10": 0.216, "PBEsol": 0.216, "RPBE": 0.197}, {"member": "Cu", "note": "Its own record lists a doubt.", "r²SCAN+rVV10": 0.159, "PBEsol": 0.161, "RPBE": 0.139}, {"member": "Mo", "note": "Its own record lists a doubt.", "r²SCAN+rVV10": 0.121, "PBEsol": 0.141, "RPBE": 0.133}, {"member": "Ru", "note": "Its own record lists a doubt.", "r²SCAN+rVV10": 0.143, "PBEsol": 0.171, "RPBE": 0.154}, {"member": "Ag", "note": "Its own record lists a doubt.", "r²SCAN+rVV10": 0.095, "PBEsol": 0.102, "RPBE": 0.079}, {"member": "Ta", "note": "Its own record lists a doubt.", "r²SCAN+rVV10": 0.066, "PBEsol": 0.091, "RPBE": 0.081}, {"member": "W", "note": "Its own record lists a doubt.", "r²SCAN+rVV10": 0.167, "PBEsol": 0.152, "RPBE": 0.158}, {"member": "Ir", "note": "Its own record lists a doubt.", "r²SCAN+rVV10": 0.178, "PBEsol": 0.219, "RPBE": 0.206}, {"member": "Pt", "note": "Its own record lists a doubt.", "r²SCAN+rVV10": 0.287, "PBEsol": 0.266, "RPBE": 0.253}, {"member": "Au", "note": "Its own record lists a doubt.", "PBEsol": 0.153, "RPBE": 0.124}], "agreement": {"margin": 0.02, "all methods": {"on_each_member's_sign": {"agree": 14, "disagree": 0}, "on_each_pair's_order": {"agree": 58, "disagree": 0, "too_close_to_tell": 33}}, "RPBE against PBEsol": {"on_each_member's_sign": {"agree": 14, "disagree": 0}, "on_each_pair's_order": {"agree": 64, "disagree": 0, "too_close_to_tell": 27}, "mean_difference": -0.0169, "mean_absolute_difference_as_percent_of_the_mean_size": 10.3, "mean_absolute_difference_in_changes_between_members_as_percent_of_their_mean_size": 24.8}, "r²SCAN+rVV10 against PBEsol": {"on_each_member's_sign": {"agree": 12, "disagree": 0}, "on_each_pair's_order": {"agree": 44, "disagree": 0, "too_close_to_tell": 22}, "mean_difference": -0.0129, "mean_absolute_difference_as_percent_of_the_mean_size": 11.0, "mean_absolute_difference_in_changes_between_members_as_percent_of_their_mean_size": 38.3}}}, {"quantity": "adsorption energy, in eV", "methods_and_checks": ["Plane-wave PAW in the DFT code. Sites and paths were searched on a learned potential that was corrected to each member's first method, and were converged in every semilocal one, while any hybrid's values are single points. An adsorption energy is from the clean slab and the free atom, and is negative where the atom binds. Against 26 measured adsorption energies of metal atoms, nearly all on metals, r²SCAN+rVV10's median error is 26% (0.53 eV; always guessing the measured median gives 15%), and it binds too strongly in 21. That misses our mark of 10%."], "members": [{"member": "Al", "note": "Its own record lists a doubt.", "PBEsol": -5.078, "RPBE": -4.328}, {"member": "Ti", "note": "Its own record lists a doubt.", "r²SCAN+rVV10": -6.485, "PBEsol": -7.201, "RPBE": -6.147}, {"member": "Mn", "note": "Its own record lists a doubt.", "r²SCAN+rVV10": -4.188, "PBEsol": -4.277, "RPBE": -3.44}, {"member": "Co", "note": "Its own record lists a doubt.", "r²SCAN+rVV10": -4.065, "PBEsol": -4.343, "RPBE": -3.294}, {"member": "Ni", "note": "Its own record lists a doubt.", "r²SCAN+rVV10": -4.114, "PBEsol": -4.285, "RPBE": -3.306}, {"member": "Cu", "note": "Its own record lists a doubt.", "r²SCAN+rVV10": -3.597, "PBEsol": -3.477, "RPBE": -2.668}, {"member": "Mo", "note": "Its own record lists a doubt.", "r²SCAN+rVV10": -4.118, "PBEsol": -4.946, "RPBE": -3.799}, {"member": "Ru", "note": "Its own record lists a doubt.", "r²SCAN+rVV10": -4.562, "PBEsol": -5.012, "RPBE": -3.808}, {"member": "Ag", "note": "Its own record lists a doubt.", "r²SCAN+rVV10": -2.949, "PBEsol": -2.785, "RPBE": -2.008}, {"member": "Ta", "note": "Its own record lists a doubt.", "r²SCAN+rVV10": -7.933, "PBEsol": -8.37, "RPBE": -7.089}, {"member": "W", "note": "Its own record lists a doubt.", "r²SCAN+rVV10": -5.76, "PBEsol": -6.493, "RPBE": -5.324}, {"member": "Ir", "note": "Its own record lists a doubt.", "r²SCAN+rVV10": -4.655, "PBEsol": -5.251, "RPBE": -3.957}, {"member": "Pt", "note": "Its own record lists a doubt.", "r²SCAN+rVV10": -4.642, "PBEsol": -4.797, "RPBE": -3.676}, {"member": "Au", "note": "Its own record lists a doubt.", "PBEsol": -3.032, "RPBE": -2.132}], "agreement": {"margin": 0.02, "all methods": {"on_each_member's_sign": {"agree": 14, "disagree": 0}, "on_each_pair's_order": {"agree": 81, "disagree": 6, "too_close_to_tell": 4}}, "RPBE against PBEsol": {"on_each_member's_sign": {"agree": 14, "disagree": 0}, "on_each_pair's_order": {"agree": 86, "disagree": 2, "too_close_to_tell": 3}, "mean_difference": 1.03, "mean_absolute_difference_as_percent_of_the_mean_size": 20.7, "mean_absolute_difference_in_changes_between_members_as_percent_of_their_mean_size": 12.7}, "r²SCAN+rVV10 against PBEsol": {"on_each_member's_sign": {"agree": 12, "disagree": 0}, "on_each_pair's_order": {"agree": 58, "disagree": 5, "too_close_to_tell": 3}, "mean_difference": 0.347, "mean_absolute_difference_as_percent_of_the_mean_size": 7.7, "mean_absolute_difference_in_changes_between_members_as_percent_of_their_mean_size": 22.3}}}]}